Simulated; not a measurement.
{"formula": "CsSnI2Br", "space_group": "P4/mmm", "property": "relaxed structure and formation energy", "method": {"name": "r²SCAN+rVV10", "program": "our DFT code"}, "notes": ["The hull is built from a list of measured and predicted phases of these elements, in the same method. Most of those were relaxed by a learned potential and then loosely by DFT, which in a few left the potential's cell as it was.", "The formation energy is relative to bcc Cs, grey Sn, solid I₂ and solid Br₂.", "Our list of phases has no other structure of this formula, so none was compared.", "With spin–orbit coupling a gap in r²SCAN+rVV10 is usually too narrow, so it needn't be nearer the real one than the gap without."], "caution": "Some of these results are doubtful; see the notes after them.", "structure": {"cell": {"a": 6.177, "c": 5.751}, "sites": [["Cs", "1a", 0, 0, 0], ["Sn", "1d", 0.5, 0.5, 0.5], ["I", "2e", 0, 0.5, 0.5], ["Br", "1c", 0.5, 0.5, 0]], "relaxed_in": "r²SCAN+rVV10", "before_relaxation": {"source": "a calculated one, made by putting other elements into a structure from the Materials Project or the Crystallography Open Database and relaxing it with the learned potential PET-OMat", "space_group": "Cm", "cell": {"a": 8.934, "b": 8.979, "c": 5.961, "beta": 91.74}, "sites": [["Cs", "2a", 0, 0, 0], ["Sn", "2a", 0.4606, 0, 0.4946], ["I", "4b", 0.2042, 0.2541, 0.5157], ["Br", "2a", 0.4381, 0, 0.0269]]}}, "values": {"formation_energy_eV_per_atom": -1.141, "energy_above_hull_meV_per_atom": 25, "cohesive_energy_eV_per_atom": 2.87, "band_gap_eV": 0.26, "gap_is_direct": true, "least_direct_gap_eV": 0.26, "density_g_per_cm3": 4.43, "volume_Å3_per_atom": 43.89, "magnetic_order": "none", "formation_energy_with_spin_orbit_eV_per_atom": -1.127, "band_gap_with_spin_orbit_eV": 0.0, "states_at_fermi_level_with_spin_orbit_per_eV_per_atom": 0.001, "dimensions_of_bonding": 3, "is_polar": false, "nearest_neighbours_Å": {"Sn–Br": 2.88, "Sn–I": 3.09, "Cs–I": 4.22}, "neighbours": {"Cs": "8 I at 4.22 Å and 4 Br at 4.37 Å [CsI₈Br₄ cuboctahedron]", "Sn": "2 Br at 2.88 Å and 4 I at 3.09 Å [SnBr₂I₄ octahedron]", "I": "2 Sn at 3.09 Å (180° apart) and 4 Cs at 4.22 Å", "Br": "2 Sn at 2.88 Å (180° apart) and 4 Cs at 4.37 Å"}, "lowest_mixture_of_other_formulas": [{"formula": "CsSnI3", "space_group": "Pnma", "share_of_atoms": 0.6, "formation_energy_eV_per_atom": -1.071, "structure_is_from": "the Materials Project"}, {"formula": "Cs3Sn2I2Br5", "space_group": "I4/mmm", "share_of_atoms": 0.24, "formation_energy_eV_per_atom": -1.396, "structure_is_from": "Alexandria"}, {"formula": "CsSn2Br5", "space_group": "I4/mcm", "share_of_atoms": 0.16, "formation_energy_eV_per_atom": -1.18, "structure_is_from": "the Materials Project"}], "energy_above_that_mixture_meV_per_atom": 25}, "measured": ["Measured on CsSnI2Br (alloy, Pm-3m): band gap 1.37 eV (film, optical absorption onset).", "Measured on CsSnI2Br (alloy, Pm-3m): band gap 1.41 eV (film, 295 K, diffuse reflectance).", "Measured on CsSnI2Br (phase not stated): optical gap 1.37 eV (Tauc plot)."], "notes_on_the_results": {"notes": ["DFT reaches this structure both by itself and after a learned potential has taken the relaxation's first steps. No distortion of lower symmetry was looked for, except any that an order of spins or orbitals brings, so the crystal may be unstable against one.", "The values with spin–orbit coupling rest on a further run, with no atom moved. All the others leave it out. In our tests on six compounds, our DFT code and VASP differed by 0.01 eV per atom on average in the coupling's effect on the formation energy. The states at the Fermi level that it has with the coupling are averaged over about 0.1 eV, and the mesh of k-points doesn't resolve so few.", "With a gap as narrow as this crystal's, r²SCAN+rVV10 can put the wrong valley lowest, as it does in Ge.", "The crystal's relaxation began in space group Cm with 5 atoms in the primitive cell, and ended within 0.03 Å of the higher symmetry of space group P4/mmm.", "Through its 4 I and 2 Br, Sn shares corners with 6 Sn (Sn–Br/I–Sn 180°). That count leaves out Cs.", "No moments survive from a start with parallel spins.", "The band gap is direct, at A.", "With spin–orbit coupling any gap is at most 0.05 eV.", "In r²SCAN+rVV10, a gap as narrow as this crystal's is often half the real one, or less."], "on_the_method": {"known_error": "On compounds with a large volume per atom in our tests, it missed measured formation enthalpies by 0.06 eV per atom and volumes by 1.7% on average. Its competing phases and elements may have used any of our builds. Put on one zero, their energies agreed within 0.13 meV per atom in nine of ten, but about one magnetic run in fifty ended in another state."}}, "run_times": {"relaxation_and_ground_state": ["The learned potential PET-MAD, first guess at the structure, which DFT may not use (5 atoms): 12 s on 4 vCPUs (AMD EPYC).", "Our DFT code, r²SCAN+rVV10 single point, 3 runs (5 atoms): from 12 s (48 k-points) to 21 s (48 k-points, spin-polarised) on 4 vCPUs (Intel Xeon), summing to 53 s.", "Our DFT code, r²SCAN+rVV10 relaxation, 4 runs (5 atoms): from 14 s (48 k-points, 3 steps) to 52 s (48 k-points, 11 steps) on 4 vCPUs (Intel Xeon), summing to 1.8 min.", "Our DFT code, r²SCAN+rVV10 relaxation (5 atoms, 180 k-points, 9 steps): 48 s on 16 vCPUs (AMD EPYC).", "Our DFT code, r²SCAN+rVV10 single point with band energies (5 atoms, 96 k-points, bands at 162 k-points): 6 s on 16 vCPUs (AMD EPYC).", "Our DFT code, r²SCAN+rVV10 single point with band energies, 2 runs (5 atoms, 96 k-points): 18 s (bands at 5 k-points) and 27 s (bands at 48 k-points) on 4 vCPUs (Intel Xeon).", "Our DFT code, r²SCAN+rVV10+SOC single point with band energies (5 atoms, 48 k-points, bands at 9 k-points): 8 s on 16 vCPUs (Intel Xeon).", "Our DFT code, r²SCAN+rVV10+SOC single point with density of states (5 atoms, 108 k-points, 864-point k-mesh for the density of states): 20 s on 16 vCPUs (AMD EPYC).", "Together these used 36 vCPU-minutes."]}}